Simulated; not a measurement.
{"series": "Ions by the loss of NH3 from Mo(CO)ₙ(NH3), in the gas", "what_changes": "the number of CO ligands, n", "about": "These values are gathered from the members' own records, and the series may have further members that aren't given here. A pair of members is compared in the methods that have both. The methods disagree on it if two put it in opposite orders, each by more than any stated margin, and it's otherwise too close to tell if one is within that margin. Signs are counted likewise. A percentage is null where the mean size is within the margin. Agreement between methods doesn't show that they're right.", "quantities": [{"quantity": "the threshold at 0 K of dissociative ionisation, in eV", "methods_and_checks": ["A threshold is the least energy that an electron has to bring for the parts at rest, with no barrier or resonance calculated, and a negative one means that the step gives out energy. Single points in PySCF, in a triple-zeta basis with diffuse functions (quadruple zeta for CCSD(T)), on ωB97X-D3(BJ) structures, with a shared spin–orbit shift and, unless the value is vertical, zero-point energy. A member may never have been made. Each ion has the lowest form that any start reached. Other isomers weren't searched for, and may lie lower. The check that follows covers only the members that are marked as within it. On 16 measured thresholds of dissociative ionisation (of halomethanes, three hydrides and three carbonyls), ωB97M-V is off by a mean of 0.25 eV (2.1%), which passes the limit of 3% that was set beforehand, as do its trends."], "members": [{"member": "e⁻ + Mo(NH3) → Mo⁺ + NH3 + 2 e⁻", "note": "The quintet of Mo(NH3) lies too close to its septet to be sure of its spin.", "ωB97M-V": 7.12, "PBE0-D3(BJ)": 7.43, "r²SCAN-D4": 7.7, "B2GP-PLYP-D3(BJ)": 7.23, "CCSD(T)": 7.31}, {"member": "e⁻ + Mo(CO)(NH3) → Mo(CO)⁺ + NH3 + 2 e⁻", "ωB97M-V": 7.24, "PBE0-D3(BJ)": 7.63, "r²SCAN-D4": 7.78, "B2GP-PLYP-D3(BJ)": 7.38, "CCSD(T)": 7.47}, {"member": "e⁻ + Mo(CO)2(NH3) → Mo(CO)2⁺ + NH3 + 2 e⁻", "note": "CCSD(T) is unsure, since its triples move it by 0.97 eV for this value. The triplet of Mo(CO)2(NH3) lies too close to its singlet to be sure of its spin.", "ωB97M-V": 7.84, "PBE0-D3(BJ)": 8.31, "r²SCAN-D4": 8.53, "B2GP-PLYP-D3(BJ)": 8.58, "CCSD(T)": 8.19}, {"member": "e⁻ + Mo(CO)3(NH3) → Mo(CO)3⁺ + NH3 + 2 e⁻", "note": "ωB97M-V is 0.46 eV from CCSD(T) for this value, so the main value is unsure.", "ωB97M-V": 8.96, "PBE0-D3(BJ)": 9.37, "r²SCAN-D4": 9.49, "B2GP-PLYP-D3(BJ)": 9.63, "CCSD(T)": 9.42}], "agreement": {"margin": 0.05, "all methods": {"on_each_member's_sign": {"agree": 4, "disagree": 0}, "on_each_pair's_order": {"agree": 6, "disagree": 0}}, "PBE0-D3(BJ) against ωB97M-V": {"on_each_member's_sign": {"agree": 4, "disagree": 0}, "on_each_pair's_order": {"agree": 6, "disagree": 0}, "mean_difference": 0.395, "mean_absolute_difference_as_percent_of_the_mean_size": 5.1, "mean_absolute_difference_in_changes_between_members_as_percent_of_their_mean_size": 8.2}, "r²SCAN-D4 against ωB97M-V": {"on_each_member's_sign": {"agree": 4, "disagree": 0}, "on_each_pair's_order": {"agree": 6, "disagree": 0}, "mean_difference": 0.585, "mean_absolute_difference_as_percent_of_the_mean_size": 7.5, "mean_absolute_difference_in_changes_between_members_as_percent_of_their_mean_size": 8.5}, "B2GP-PLYP-D3(BJ) against ωB97M-V": {"on_each_member's_sign": {"agree": 4, "disagree": 0}, "on_each_pair's_order": {"agree": 6, "disagree": 0}, "mean_difference": 0.415, "mean_absolute_difference_as_percent_of_the_mean_size": 5.3, "mean_absolute_difference_in_changes_between_members_as_percent_of_their_mean_size": 39.5}, "CCSD(T) against ωB97M-V": {"on_each_member's_sign": {"agree": 4, "disagree": 0}, "on_each_pair's_order": {"agree": 6, "disagree": 0}, "mean_difference": 0.307, "mean_absolute_difference_as_percent_of_the_mean_size": 3.9, "mean_absolute_difference_in_changes_between_members_as_percent_of_their_mean_size": 15.2}}}, {"quantity": "the threshold at 0 K of dissociative attachment, with the electron on what remains, in eV", "methods_and_checks": ["A threshold is the least energy that an electron has to bring for the parts at rest, with no barrier or resonance calculated, and a negative one means that the step gives out energy. Single points in PySCF, in a triple-zeta basis with diffuse functions (quadruple zeta for CCSD(T)), on ωB97X-D3(BJ) structures, with a shared spin–orbit shift and, unless the value is vertical, zero-point energy. A member may never have been made. Each ion has the lowest form that any start reached. Other isomers weren't searched for, and may lie lower. Thresholds of attachment aren't checked against measurements."], "members": [{"member": "e⁻ + Mo(NH3) → Mo⁻ + NH3", "note": "The quintet of Mo(NH3) lies too close to its septet to be sure of its spin.", "ωB97M-V": -0.42, "PBE0-D3(BJ)": -0.11, "r²SCAN-D4": -0.1, "B2GP-PLYP-D3(BJ)": -0.31, "CCSD(T)": -0.48}, {"member": "e⁻ + Mo(CO)(NH3) → Mo(CO)⁻ + NH3", "note": "The methods disagree on the spin of Mo(CO)⁻: the doublet is lower in B2GP-PLYP-D3(BJ), by up to 0.11 eV. The relaxed Mo(CO)⁻ is taken as the quartet in every method. In ωB97M-V, Mo(CO)⁻ is a mixture of spins (⟨S²⟩ is 4.20, against 3.75 for a pure quartet), and no energy is corrected for that.", "ωB97M-V": 0.24, "PBE0-D3(BJ)": 0.42, "r²SCAN-D4": 0.39, "B2GP-PLYP-D3(BJ)": 0.39, "CCSD(T)": 0.15}, {"member": "e⁻ + Mo(CO)2(NH3) → Mo(CO)2⁻ + NH3", "note": "The triplet of Mo(CO)2(NH3) lies too close to its singlet to be sure of its spin.", "ωB97M-V": 0.13, "PBE0-D3(BJ)": -0.04, "r²SCAN-D4": -0.18, "B2GP-PLYP-D3(BJ)": 0.11, "CCSD(T)": -0.08}, {"member": "e⁻ + Mo(CO)3(NH3) → Mo(CO)3⁻ + NH3", "ωB97M-V": 0.17, "PBE0-D3(BJ)": 0.01, "r²SCAN-D4": -0.07, "B2GP-PLYP-D3(BJ)": 0.04, "CCSD(T)": -0.03}], "agreement": {"margin": 0.05, "all methods": {"on_each_member's_sign": {"agree": 2, "disagree": 2}, "on_each_pair's_order": {"agree": 3, "disagree": 2, "too_close_to_tell": 1}}, "PBE0-D3(BJ) against ωB97M-V": {"on_each_member's_sign": {"agree": 2, "disagree": 0, "too_close_to_tell": 2}, "on_each_pair's_order": {"agree": 5, "disagree": 0, "too_close_to_tell": 1}, "mean_difference": 0.04, "mean_absolute_difference_as_percent_of_the_mean_size": 85.4, "mean_absolute_difference_in_changes_between_members_as_percent_of_their_mean_size": 88.1}, "r²SCAN-D4 against ωB97M-V": {"on_each_member's_sign": {"agree": 2, "disagree": 2}, "on_each_pair's_order": {"agree": 3, "disagree": 1, "too_close_to_tell": 2}, "mean_difference": -0.02, "mean_absolute_difference_as_percent_of_the_mean_size": 106.2, "mean_absolute_difference_in_changes_between_members_as_percent_of_their_mean_size": 112.9}, "B2GP-PLYP-D3(BJ) against ωB97M-V": {"on_each_member's_sign": {"agree": 3, "disagree": 0, "too_close_to_tell": 1}, "on_each_pair's_order": {"agree": 5, "disagree": 0, "too_close_to_tell": 1}, "mean_difference": 0.0275, "mean_absolute_difference_as_percent_of_the_mean_size": 42.7, "mean_absolute_difference_in_changes_between_members_as_percent_of_their_mean_size": 48.0}, "CCSD(T) against ωB97M-V": {"on_each_member's_sign": {"agree": 2, "disagree": 1, "too_close_to_tell": 1}, "on_each_pair's_order": {"agree": 5, "disagree": 0, "too_close_to_tell": 1}, "mean_difference": -0.14, "mean_absolute_difference_as_percent_of_the_mean_size": 58.3, "mean_absolute_difference_in_changes_between_members_as_percent_of_their_mean_size": 27.7}}}]}